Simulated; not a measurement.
{"series": "WI4*, on the clean faces of conductors", "what_changes": "the face", "about": "These values are gathered from the members' own records, and the series may have further members that aren't given here. A pair of members is compared in the methods that have both. The methods disagree on it if two put it in opposite orders, each by more than any stated margin, and it's otherwise too close to tell if one is within that margin. Signs are counted likewise. A percentage is null where the mean size is within the margin. Agreement between methods doesn't show that they're right.", "quantities": [{"quantity": "the energy of WI4(g) → WI4*, in eV", "methods_and_checks": ["Plane-wave PAW DFT. rev-vdW-DF2 made the structures and vibrations, from starts that learned potentials proposed, and r²SCAN+rVV10, optB88-vdW and RPBE are single points on those structures. optB88-vdW is close kin to rev-vdW-DF2, so their agreement shows little, and RPBE has no dispersion, so it binds large fragments too weakly. A star marks what is adsorbed. Each fragment is alone in its cell on a clean face, where a film that grows is crowded and rough. Energies are electronic, with no zero-point energy unless they say so. Against 9 binding energies of H, O and small molecules on Ru, Rh and Ir, derived from measurements, the mean absolute error was 0.33 eV (29% of the mean size) in rev-vdW-DF2, 0.49 (43%) in r²SCAN+rVV10, 0.33 (29%) in optB88-vdW and 0.29 (25%) in RPBE. In rev-vdW-DF2, all of them were too strong. RPBE's error is mostly that of NH₃ and two alkanes, which it binds too weakly or not at all. In rev-vdW-DF2, 7 differences between them of over 0.2 eV (0.61 on average) were 25% off, and 100% had the right sign. So rev-vdW-DF2 missed our pass mark (0.2 eV and 25%, with differences under 50% off and 85% right in sign). Trends between faces are barely tested. No measured case had a halogen, a precursor or a large ligand, or was on Mo or a compound. In all 26 whole reactions that were checked against tabulated enthalpies (of metal halides, carbonyls and RuO₄), all four methods put the way from the gaseous precursor to the film too far uphill, by a mean 1.6 to 1.9 eV a molecule (47% to 57% of the mean size). Their spread doesn't show this error, and how it's shared among the steps is unknown."], "members": [{"member": "W(110)", "note": "In DFT 3 of its 5 starts didn't stay whole, and the lowest of those became WI* + 3 I*, so this minimum may be a high and short-lived one, whose energy is no guide to how strongly the face binds it.", "rev-vdW-DF2": -7.26, "r²SCAN+rVV10": -7.72, "optB88-vdW": -6.91, "RPBE": -4.8}, {"member": "tetragonal WSi₂(112)", "note": "It moves distant atoms of the slab by up to 0.49 Å, so its energy may include a change of the face itself. In DFT 1 of its 5 starts didn't stay whole, and the lowest of those became WI3* + I*, so this minimum may be a high and short-lived one, whose energy is no guide to how strongly the face binds it.", "rev-vdW-DF2": -3.86, "r²SCAN+rVV10": -3.78, "optB88-vdW": -3.76, "RPBE": -1.95}], "agreement": {"margin": 0.05, "all methods but RPBE": {"on_each_member's_sign": {"agree": 2, "disagree": 0}, "on_each_pair's_order": {"agree": 1, "disagree": 0}}, "all methods": {"on_each_member's_sign": {"agree": 2, "disagree": 0}, "on_each_pair's_order": {"agree": 1, "disagree": 0}}, "r²SCAN+rVV10 against rev-vdW-DF2": {"on_each_member's_sign": {"agree": 2, "disagree": 0}, "on_each_pair's_order": {"agree": 1, "disagree": 0}, "mean_difference": -0.19, "mean_absolute_difference_as_percent_of_the_mean_size": 4.9, "mean_absolute_difference_in_changes_between_members_as_percent_of_their_mean_size": 15.9}, "optB88-vdW against rev-vdW-DF2": {"on_each_member's_sign": {"agree": 2, "disagree": 0}, "on_each_pair's_order": {"agree": 1, "disagree": 0}, "mean_difference": 0.225, "mean_absolute_difference_as_percent_of_the_mean_size": 4.0, "mean_absolute_difference_in_changes_between_members_as_percent_of_their_mean_size": 7.4}, "RPBE against rev-vdW-DF2": {"on_each_member's_sign": {"agree": 2, "disagree": 0}, "on_each_pair's_order": {"agree": 1, "disagree": 0}, "mean_difference": 2.19, "mean_absolute_difference_as_percent_of_the_mean_size": 39.3, "mean_absolute_difference_in_changes_between_members_as_percent_of_their_mean_size": 16.2}}}]}